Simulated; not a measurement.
{"formula": "CuScSnSe3", "space_group": "P2_1/m", "property": "effective masses", "method": {"name": "r²SCAN without spin–orbit coupling or phonons, as the bare bands' conductivity masses, averaged over each edge's carriers at 300 K", "program": "The DFT code and BoltzTraP2 26.3.1", "known_error": "In our tests against HSE06 with spin–orbit coupling, r²SCAN's mean masses were 8% off for the electrons of 12 semiconductors and 13% off for the holes of nine, which were mostly too light."}, "notes": ["A carrier's mass is the harmonic mean over directions.", "The distance to the next band is the least at one k-point, among the states within 0.1 eV of the edge.", "Spin–orbit coupling on its heavy atoms can change the masses markedly.", "Coordinates of k are in the reciprocal axes of the conventional cell.", "The remaining notes are on the crystal's structure and ground state.", "r²SCAN puts Cu's and Ag's filled d levels too high, so such a compound's gap is typically 0.6 to 1.1 eV too narrow, and can close."], "structure": {"cell": {"a": 4.007, "b": 10.184, "c": 6.933, "beta": 106.37}, "sites": [["Cu", "2e", 0.4325, 0.25, 0.9379], ["Sc", "2a", 0, 0, 0], ["Sn", "2e", 0.607, 0.25, 0.5147], ["Se", "2e", 0.0552, 0.25, 0.1539], ["Se", "4f", 0.3712, 0.0551, 0.7313]], "relaxed_in": "r²SCAN", "starting_structure": "a calculated one from the Alexandria database"}, "values": {"electron_mass_mₑ": 0.59, "electron_masses_by_direction_mₑ": {"at 24° from [101]": 0.28, "along b": 0.83, "at 7° from [10−1]": 3.9}, "electron_density_of_states_mass_mₑ": 1.2, "effective_density_of_conduction_states_at_300_K_per_cm3": 3.5e+19, "conduction_bottom_at": "zone-boundary point k = (0.5, 0, 0)", "distance_to_the_next_conduction_band_eV": 0.33, "hole_mass_mₑ": 1.1, "hole_masses_by_direction_mₑ": {"along c": 0.61, "normal to the bc plane": 1.3, "along b": 2.2}, "hole_density_of_states_mass_mₑ": 1.6, "effective_density_of_valence_states_at_300_K_per_cm3": 4.9e+19, "valence_top_at": "Γ", "distance_to_the_next_valence_band_eV": 0.0}, "ground_state": {"method": "r²SCAN", "program": "dft", "energy_above_hull_meV_per_atom": 37, "magnetic_order": "none"}, "run_times": {"this_property": ["r²SCAN single point with band energies, 6 runs (12 atoms, 108 k-points): from 9 s (bands at 64 k-points) to 31 s (bands at 320 k-points) on 16 vCPUs (AMD EPYC), summing to 2.3 min.", "BoltzTraP2, band interpolation and Boltzmann transport (12 atoms, 6 bands, 821 irreducible k-points): 39 s on 4 vCPUs (AMD EPYC).", "Together these used 40 vCPU-minutes."]}}